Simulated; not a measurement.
{"formula": "PtBeSi", "space_group": "Pnma", "property": "Bader charges", "method": {"name": "r²SCAN, with Bader's analysis of the density", "program": "our DFT code", "known_error": "In our tests on over 100 crystals, our DFT code's and VASP's mean charges of an element differed by 0.01 e in the median, and by about 0.3 e at most, in perchlorates, where our DFT code's match a calculation with all the electrons."}, "notes": ["A Bader charge is not an oxidation state: in a salt it's usually smaller, and in an alloy it also counts how the atoms share the space.", "Our own script averages the atoms' charges, and gives any maximum of the density on a bond between two like atoms of a non-metal or metalloid to those atoms.", "Electrons between the atoms, as in an electride, count as an atom's unless the density has a maximum there.", "The values leave out spin–orbit coupling."], "values": {"mean_charges_e": {"Pt": -2.39, "Be": 1.6, "Si": 0.78}, "mean_basin_volumes_Å3": {"Pt": 25.1, "Be": 2.1, "Si": 12.5}}, "structure": {"cell": {"a": 8.155, "b": 3.873, "c": 5.019}, "sites": [["Pt", "4c", 0.0874, 0.25, 0.1784], ["Be", "4c", 0.3173, 0.25, 0.4421], ["Si", "4c", 0.3713, 0.25, 0.9703]], "relaxed_in": "r²SCAN", "starting_structure": "a calculated one from the Alexandria database"}, "ground_state": {"method": "r²SCAN", "program": "our DFT code", "energy_above_hull_meV_per_atom": 21, "magnetic_order": "none"}, "run_times": {"this_property": ["Our DFT code, r²SCAN single point with Bader charges (12 atoms, 560 k-points): 49 s on 4 vCPUs (Intel Xeon)."]}}